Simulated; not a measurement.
{"formula": "CoO", "space_group": "Fm-3m", "property": "the optical frequencies, with the atoms that move in each", "method": {"name": "lattice dynamics at Γ, starting from the crystal as relaxed in HSE06", "program": "our DFT code", "run_in": "HSE06", "as_run": ["Our DFT code calculated the vibrations at Γ by perturbation theory in HSE06, for the relaxed crystal, in its magnetic order and averaged over that order's domains. The force constants come from a coarser k-mesh than usual, on which soft polar vibrations come out too soft."], "in_general": "The harmonic frequencies at the zone centre of the primitive cell are calculated in the ground state's own method and magnetic order, for a metal or an insulator. They leave out the longitudinal shift, anharmonicity and the rest of the zone, so they can't show that a crystal is stable. Against 15 or more crystals' measurements, r²SCAN's and HSE06's highest frequency was typically 2 or 3% off, more if soft. Our DFT code gives the force constants, or VASP the forces on displaced atoms, from which our own scripts take them. The scripts impose the crystal's symmetry and the acoustic sum rule, and find the modes."}, "notes": ["Our DFT code calculated the vibrations at Γ by perturbation theory in HSE06, for the relaxed crystal, in its magnetic order and averaged over that order's domains. The force constants come from a coarser k-mesh than usual, on which soft polar vibrations come out too soft."], "structure": {"cell": {"a": 4.25}, "sites": [["Co", "4a", 0, 0, 0], ["O", "4b", 0.5, 0.5, 0.5]], "relaxed_in": "HSE06", "starting_structure": "a measured one from the Crystallography Open Database"}, "values": {"lowest_optical_vibration_at_Γ_in_cm⁻¹": 345, "highest_vibration_at_Γ_without_the_longitudinal_shift_in_cm⁻¹": 345}, "notes_on_the_results": {"notes": ["Optical vibrations at Γ in cm⁻¹: 345 (×3). Its kinetic energy is 79% O and 21% Co. In a polar crystal these are the transverse frequencies.", "Each element's frequency in cm⁻¹, if one of its atoms moved in every primitive cell, all in step, with the other atoms held, as a root mean square over sites and directions: Co 159 and O 306. That leaves out the forces between an atom and its own copies, the nearest 3.0 Å away, so an atom that moved alone could be far faster. The root mean square of all the frequencies at Γ, with the three acoustic ones as zero, is 244 cm⁻¹."]}, "run_times": {"this_calculation": ["Our DFT code, HSE06 DFPT Γ-point phonons with their ground state (4 atoms, 500 k-points, spin-polarised): 4.0 min on 16 vCPUs (Intel Xeon)."]}}